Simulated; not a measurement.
{"formula": "BaMn2(P2O7)2", "space_group": "P-1", "property": "core-level binding energy in X-ray photoemission", "of": {"line": "O 1s"}, "method": {"name": "HSE06 without the valence electrons' spin–orbit coupling, with a core electron taken out of one atom in a supercell of 84 atoms, and the valence electrons relaxed (ΔSCF)", "program": "dft", "known_error": "In our tests without moments, this calculation in HSE06 missed 25 measured lines of B to Ti by 0.45 eV on average, mostly on the low side."}, "notes": ["The spins were started in the crystal's antiferromagnetic order, but without its U.", "Counted from the valence band's top, an energy tells as much of that top as of the atom's charge, and a spectrum that is counted from the Fermi level would lie higher.", "The sites of O are numbered as the structure lists them, and a value without a site is the mean over its atoms.", "The energies are the calculation's own, with no measured line to set their scale. In the supercell, the DFT code's search for a lower state of the electrons was off. Satellites, vibrations and surfaces are left out.", "The remaining notes are on the crystal's structure and ground state.", "In our tests on oxides, the gap in r²SCAN with a U missed measured ones by 0.5 eV on average, and was about as often too wide as too narrow.", "r²SCAN+U can choose the wrong magnetic order, or give one to a crystal that really has none."], "values": {"binding_energy_from_the_valence_band_top_eV": 528.29, "binding_energy_from_the_valence_band_top_by_site_eV": {"O1": 528.17, "O2": 527.76, "O3": 529.66, "O4": 528.33, "O5": 528.21, "O6": 528.2, "O7": 527.72}, "counted_from": "the valence band's top"}, "structure": {"cell": {"a": 6.038, "b": 6.101, "c": 8.196, "alpha": 96.87, "beta": 100.2, "gamma": 105.08}, "sites": [["Ba", "1a", 0, 0, 0], ["Mn", "2i", 0.3798, 0.6918, 0.2324], ["P", "2i", 0.1764, 0.4697, 0.8028], ["P", "2i", 0.4797, 0.2448, 0.3356], ["O", "2i", 0.0726, 0.6872, 0.269], ["O", "2i", 0.2028, 0.647, 0.9546], ["O", "2i", 0.2558, 0.6036, 0.6566], ["O", "2i", 0.3164, 0.3664, 0.2372], ["O", "2i", 0.3288, 0.3059, 0.836], ["O", "2i", 0.4339, 0.0157, 0.2172], ["O", "2i", 0.4532, 0.2299, 0.5105]], "relaxed_in": "r²SCAN+U (U = 1.7 eV on Mn)", "starting_structure": "a guess, made by putting other elements into another crystal's structure, and relaxing or resizing it with learned potentials"}, "ground_state": {"method": "r²SCAN+U", "program": "dft", "energy_above_hull_meV_per_atom": 0, "magnetic_order": "antiferromagnetic"}, "notes_on_the_results": {"notes": ["The same calculation in plain r²SCAN gives a mean of 530.39 eV. Part of that difference is the core's own, and alike in all of the element's crystals.", "The hole leaves the supercell charged. The DFT code adds 0.58 eV for its periodic images, with the electrons' permittivity of 2.9 to 3.9 that it gives in PBEsol+U."]}, "run_times": {"this_property": ["HSE06 single point (21 atoms, 48 k-points, spin-polarised): 14 min on 16 vCPUs (AMD EPYC).", "PBEsol+U DFPT permittivity and Born charges with their ground state (21 atoms, 75 k-points, further k-points of its own for the field's response, spin-polarised): 1.9 min on 16 vCPUs (Intel Xeon).", "pydefect, image-charge correction: 1 s on 4 vCPUs (AMD EPYC).", "HSE06 ΔSCF core-level binding energy from a ground state and a core-hole run, 7 runs (84 atoms, 12 k-points, spin-polarised): 47 min to 2.3 h each on 32 vCPUs, summing to 11 h.", "r²SCAN+U single point (21 atoms, 48 k-points, spin-polarised): 30 s on 16 vCPUs (Intel Xeon).", "r²SCAN single point (21 atoms, 48 k-points, spin-polarised): 46 s on 16 vCPUs (Intel Xeon).", "r²SCAN ΔSCF core-level binding energy from a ground state and a core-hole run, 7 runs (84 atoms, 12 k-points, spin-polarised): 4.2 to 11 min each on 16 vCPUs, summing to 49 min.", "Together these used 364 vCPU-hours."]}}